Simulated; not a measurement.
{"formula": "AgAsO3", "space_group": "R-3", "property": "Seebeck coefficient against doping and temperature", "of": {"carriers": "holes"}, "method": {"name": "Boltzmann equation at a constant relaxation time, on r²SCAN's bands with spin–orbit coupling", "program": "The DFT code and BoltzTraP2 26.3.1", "known_error": "In our tests on 18 doped crystals with gaps under 1 eV in r²SCAN, it missed 76 measured coefficients by 24 μV/K in the median, and nine in ten by under 100."}, "notes": ["BoltzTraP2 interpolated the bands from 295 k-points that symmetry leaves distinct, and misses further points near the edges by about 1 meV.", "Each mass is that of one parabolic band with as many holes and the same conductivity or Seebeck coefficient. Those are of the holes alone, and count the undoped crystal's own among them.", "The values without an axis are for grains of all orientations side by side.", "While one sign of carrier conducts, the coefficient depends on how the relaxation time changes with energy, and not on its length. The second set of values has scattering in proportion to the density of states, which in doped crystals missed measurements by more, nearly always falling short, and sometimes had the wrong sign.", "Doping only moves the Fermi level in the static crystal's bands, which is crude at 10²¹ per cm³. Phonon drag and polarons are left out, and whether the crystal can be so doped or so heated isn't calculated.", "The remaining notes are on the crystal's structure and ground state.", "r²SCAN puts Cu's and Ag's filled d levels too high, so such a compound's gap is typically 0.8 to 1.5 eV too narrow, and can close."], "caution": "Some of these results are doubtful; see the notes after them.", "values": {"net_doping_per_cm3": [1e+18, 1e+19, 1e+20, 1e+21], "seebeck_coefficient_microvolt_per_K": {"300 K": [737, 539, 341, 151], "600 K": [803, 606, 408, 212], "900 K": [77, 617, 438, 240]}, "seebeck_coefficient_with_scattering_by_density_of_states_microvolt_per_K": {"300 K": [707, 509, 312, 125], "600 K": [650, 575, 378, 182], "900 K": [-579, -188, 396, 217]}, "seebeck_coefficient_by_axis_microvolt_per_K": {"a": {"300 K": [734, 535, 338, 148], "600 K": [800, 603, 405, 209], "900 K": [-60, 606, 436, 238]}, "c": {"300 K": [740, 542, 344, 154], "600 K": [806, 609, 410, 214], "900 K": [247, 626, 440, 242]}}, "conductivity_over_relaxation_time_1e18_per_ohm_m_s": {"300 K": [0.015, 0.15, 1.5, 14], "600 K": [0.013, 0.13, 1.3, 12], "900 K": [0.025, 0.11, 1.1, 10]}, "conductivity_over_relaxation_time_by_axis_1e18_per_ohm_m_s": {"a": {"300 K": [0.011, 0.11, 1.0, 9.8], "600 K": [0.0088, 0.088, 0.87, 8.3], "900 K": [0.021, 0.074, 0.72, 6.9]}, "c": {"300 K": [0.024, 0.24, 2.4, 23], "600 K": [0.021, 0.21, 2.1, 20], "900 K": [0.033, 0.18, 1.8, 17]}}, "undoped_seebeck_coefficient_microvolt_per_K": {"600 K": -580, "900 K": -398}, "undoped_seebeck_coefficient_with_scattering_by_density_of_states_microvolt_per_K": {"600 K": -773, "900 K": -501}, "undoped_seebeck_coefficient_by_axis_microvolt_per_K": {"a": {"600 K": -649, "900 K": -443}, "c": {"600 K": -460, "900 K": -321}}, "undoped_conductivity_over_relaxation_time_1e18_per_ohm_m_s": {"600 K": 0.00096, "900 K": 0.04}, "undoped_conductivity_over_relaxation_time_by_axis_1e18_per_ohm_m_s": {"a": {"600 K": 0.00092, "900 K": 0.038}, "c": {"600 K": 0.0011, "900 K": 0.044}}, "undoped_carriers_of_each_sign_per_cm3": {"600 K": 9100000000000000.0, "900 K": 4e+17}, "fermi_level_below_the_valence_band_top_eV": {"300 K": [-0.16, -0.1, -0.04, 0.03], "600 K": [-0.38, -0.26, -0.14, -0.01], "900 K": [-0.6, -0.43, -0.25, -0.06]}, "conductivity_mass_in_electron_masses": {"300 K": [1.9, 1.9, 1.9, 2.0], "600 K": [2.2, 2.2, 2.2, 2.3], "900 K": [2.6, 2.6, 2.6, 2.8]}, "seebeck_mass_in_electron_masses": {"300 K": [6.6, 6.6, 6.6, 6.2], "600 K": [5.6, 5.6, 5.5, 5.3], "900 K": [4.7, 4.7, 4.7, 4.5]}, "highest_power_factor_over_relaxation_time_1e10_W_per_m_K2_s": {"300 K": 33, "600 K": 55, "900 K": 59}, "doping_at_that_power_factor_per_cm3": {"300 K": 9e+20, "600 K": 1e+21, "900 K": 1e+21}, "seebeck_coefficient_at_that_power_factor_microvolt_per_K": {"300 K": 163, "600 K": 212, "900 K": 240}, "gap_of_these_bands_eV": 0.99}, "structure": {"cell": {"a": 4.899, "c": 17.199}, "sites": [["Ag", "6c", 0, 0, 0.1451], ["As", "6c", 0, 0, 0.3355], ["O", "18f", 0.0034, 0.3855, 0.9397]], "relaxed_in": "r²SCAN", "starting_structure": "a calculated one from the Materials Project"}, "ground_state": {"method": "r²SCAN", "program": "dft", "energy_above_hull_meV_per_atom": 0, "magnetic_order": "none"}, "notes_on_the_results": {"notes": ["The undoped crystal's own electrons and holes change the coefficient by 10 μV/K or more up to 10¹⁹ per cm³ at 900 K, and the second set's often at heavier doping and lower temperature too. Those values hang on the gap, and on giving electrons and holes the same relaxation time. r²SCAN usually makes a gap too narrow. HSE06 gives these bands a gap of 2.17 eV.", "The bands have a gap of 0.99 eV, against a gap of 1.02 eV without spin–orbit coupling.", "Within 0.3 eV of their top, the valence bands have maxima at Γ (one valley, shared by 2 bands).", "The undoped values hang on the gap, and the coefficient above all on the assumption that electrons and holes have the same relaxation time. At 600 K they hold only for a perfect crystal, since a real one's defects can outnumber so few carriers. At 600 K the coefficient can be tens of μV/K off, since the sums count no state over 18 kT from the Fermi level. At 300 K the gap is too wide for the sums to give them.", "The highest power factor is sought among the dopings of 10¹⁷ to 10²¹ per cm³ that give the coefficient the carriers' own sign, and leave the Fermi level within 0.5 eV of the gap. At 600 and 900 K it is still rising at one of those limits.", "The remaining notes are on the crystal's structure and ground state.", "Learned potentials relaxed some other structures of this formula and put them higher, and DFT didn't calculate them, so one may still be lower."]}, "run_times": {"this_property": ["r²SCAN+SOC single point with band energies, 3 runs (10 atoms, 81 k-points): from 5 s (bands at 28 k-points) to 15 s (bands at 239 k-points) on 16 vCPUs (AMD EPYC), summing to 26 s.", "BoltzTraP2, band interpolation and Boltzmann transport (10 atoms, 7 bands, 295 irreducible k-points): 6 s on 4 vCPUs (Intel Xeon).", "BoltzTraP2, band interpolation and search for valleys (10 atoms, 7 bands, 295 irreducible k-points): 3 s on 4 vCPUs (Intel Xeon).", "Together these used 7.5 vCPU-minutes."]}}